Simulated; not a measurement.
{"material": "amorphous Si₈₁Al₁₂B₇ oxide", "nominal_atomic_percent": {"Al": 4.13, "B": 2.41, "O": 65.58, "Si": 27.88}, "how_its_cells_were_made": "The learned potential PET-MAD-S 1.6 cooled 6 melts of about 99 atoms (starting temperature 4300 to 4500 K) at 120 K/ps, with its pressure corrected to DFT's, to 45% of their starting temperature, and then to 300 K in a few ps. VASP, in r²SCAN+rVV10 without spin, then relaxed each glass's atoms and volume at 0 K. Springs kept the hot anions from pairing. So fast a quench leaves more disorder than a real glass has, and the composition may really crystallise or unmix.", "cell": "Number 4 of 6. One cell's values scatter about the glass's.", "atoms_in_the_cell": {"Al": 4, "B": 2, "O": 65, "Si": 28}, "structure": {"method": "A learned potential's quench, last relaxed in r²SCAN+rVV10 by our DFT code.", "cubic_cell_side_angstrom": 11.562, "positions_angstrom": {"Al": [[2.76, 8.74, 3.11], [5.59, 2.19, 2.96], [8.15, 9.61, 11.47], [8.16, 2.31, 10.7]], "B": [[0.88, 4.78, 3.59], [7.53, 3.08, 7.76]], "O": [[7.36, 2.01, 6.96], [8.01, 6.91, 7.52], [1.76, 8.21, 11.01], [3.76, 8.13, 4.33], [5.25, 9.44, 6.09], [10.92, 1.16, 6.35], [8.85, 6.37, 5.22], [6.16, 3.45, 2.0], [9.48, 10.48, 0.56], [0.93, 10.76, 10.47], [2.0, 7.7, 2.03], [7.83, 10.94, 3.15], [9.6, 9.42, 8.44], [6.85, 5.82, 1.05], [6.65, 1.9, 4.28], [6.56, 5.56, 9.28], [5.52, 0.44, 6.05], [0.2, 0.96, 8.68], [11.29, 8.61, 0.96], [5.51, 5.69, 6.89], [3.07, 4.67, 6.59], [1.67, 1.4, 2.82], [7.2, 2.98, 9.18], [11.4, 5.29, 2.89], [4.94, 11.03, 8.34], [8.31, 8.91, 4.82], [0.88, 1.93, 10.95], [0.51, 6.16, 0.5], [7.68, 10.26, 9.95], [0.6, 8.76, 8.72], [9.58, 11.13, 5.03], [5.66, 0.51, 1.94], [10.54, 7.75, 6.78], [3.97, 2.39, 3.4], [0.6, 11.26, 4.45], [7.0, 1.12, 11.22], [11.3, 4.08, 9.68], [9.16, 0.39, 8.37], [4.66, 11.33, 10.95], [0.72, 3.8, 7.26], [9.85, 2.04, 10.59], [2.76, 0.74, 9.45], [4.74, 3.81, 8.54], [2.5, 10.4, 2.92], [8.1, 7.24, 2.81], [11.46, 10.18, 6.67], [7.64, 4.33, 7.26], [5.56, 9.66, 3.39], [2.03, 2.66, 5.19], [8.01, 3.69, 0.11], [8.16, 7.96, 0.27], [9.53, 5.86, 1.14], [11.08, 3.74, 0.73], [10.05, 9.53, 2.98], [5.5, 3.99, 11.12], [7.3, 10.43, 7.36], [5.15, 3.13, 6.07], [9.89, 2.83, 7.94], [0.96, 5.04, 4.95], [6.63, 10.25, 0.87], [10.17, 5.36, 7.5], [6.29, 7.41, 4.7], [1.82, 3.99, 2.98], [0.19, 11.11, 1.81], [3.06, 9.71, 9.43]], "Si": [[4.59, 4.33, 6.98], [11.14, 2.95, 10.89], [8.18, 6.72, 1.27], [5.23, 8.63, 4.69], [1.54, 9.35, 9.9], [6.66, 4.24, 0.75], [1.02, 7.66, 0.76], [6.19, 1.89, 5.8], [8.96, 10.11, 3.98], [8.41, 10.52, 8.54], [10.64, 9.97, 1.52], [11.0, 5.24, 1.31], [9.43, 6.58, 6.74], [1.19, 0.72, 9.93], [5.96, 0.13, 0.25], [1.7, 4.03, 6.0], [6.92, 5.74, 7.71], [10.41, 1.29, 7.88], [6.42, 10.66, 2.51], [10.93, 4.08, 8.1], [7.9, 7.4, 4.38], [5.76, 10.71, 6.98], [1.26, 11.43, 2.98], [5.92, 4.1, 9.6], [3.86, 11.1, 9.52], [11.07, 11.32, 5.6], [10.95, 9.03, 7.67], [2.43, 2.6, 3.59]]}}, "density": {"method": "The volume that VASP's r²SCAN+rVV10 gave after the learned potential's quench.", "known_error": "It was 4% from the measured density (root mean square) in 45 oxide glasses and dense films.", "caution": "Some of these results are doubtful; see the notes after them.", "g_per_cm3": 2.1, "notes_on_the_results": {"caution": ["In this cell, 9.7% of the volume lies over 2.2 Å from any atom, where another cell of this glass has 3%. Such holes can put the density, the conductivity and the dielectric constants far under a dense film's."]}}, "thermal_conductivity": {"method": "Calculated by the harmonic theory of Allen and Feldman, in r²SCAN+rVV10 without spin, by our plane-wave PAW DFT code. That relaxed the cell's atoms again at its volume, to 0.003 eV/Å, and found its force constants by perturbation theory, at 500 eV and Γ. They were interpolated to 4×4×4 wavevectors, with the long-ranged forces of the Born charges. A mode's diffusivity sums its couplings to the others by the heat flux, and we gave that sum's delta function a Gaussian's standard deviation of 1.5 meV, which is four spacings of the lower half of the modes. The modes have Bose–Einstein statistics, and the structure is frozen at every temperature. Anharmonicity, the long free paths of sound waves, any electrons' heat and a film's interfaces are left out.", "known_error": "It usually reads low, and it failed its check on films. For about 55 bulk oxide glasses at room temperature, it gave a median 0.8 of the measured value, and 0.65 to 1.1 for eight in ten. About a quarter of those were measured as diffusivities, which we multiplied by our own heat capacities. For 19 oxide and nitride films the median was 0.8 too, but that range was 0.5 to 1.6, and it predicted the changes between one laboratory's films no better than assuming none. In–Zn and In–Ga–Zn oxides read 0.45 to 0.75, and no oxide of Hf or Zr could be checked. Other temperatures are nearly unchecked, and the cold values can be much lower still, as Si₃N₄'s was at 100 K.", "at_300_k_w_per_m_k": 0.849, "along_x_y_and_z_at_300_k_w_per_m_k": [0.918, 0.689, 0.942], "by_temperature_w_per_m_k": {"100 K": 0.422, "150 K": 0.586, "200 K": 0.701, "250 K": 0.785, "300 K": 0.849, "400 K": 0.939, "500 K": 0.997, "600 K": 1.04}}, "dielectric_response": {"method": "Perturbation theory in r²SCAN+rVV10 by our DFT code, on a shifted 2×2×2 mesh, with the ions' part from the harmonic modes at Γ. One soft mode can dominate that part in a cell.", "known_error": "These weren't themselves checked against measurements. In 356 oxide cells both constants were a median 2% above those of a method in VASP, whose static constant erred by about 25% against measured oxides. That one was 1.6 to 1.8 times too high for five of nine films with much La or Zr, and only 0.4 to 0.6 of the four highest measured constants, those of Nb₂O₅, SrTa₂O₆, LaLuO₃ and a bismuth borate.", "electronic_dielectric_constant": 2.09, "static_dielectric_constant": 3.76, "mean_born_charges_e": {"Al": 2.6, "B": 2.18, "O": -1.59, "Si": 3.15}}, "run_times": ["r²SCAN+rVV10 relaxation, perturbation theory with a field and Allen–Feldman sums in our DFT code (99 atoms): 407 s on 16 vCPUs (AMD EPYC)."]}